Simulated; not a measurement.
{"formula": "EuI2", "space_group": "Pbca", "property": "relaxed structure and formation energy", "method": {"name": "r²SCAN+rVV10", "program": "our DFT code"}, "notes": ["A learned potential took the relaxation's first steps, and DFT finished it. No distortion of lower symmetry was looked for, except any that an order of spins or orbitals brings, so the crystal may be unstable against one.", "The values with spin–orbit coupling rest on a further run, with no atom moved and the spins started along c. All the others leave it out. In our tests on six compounds, our DFT code and VASP differed by 0.01 eV per atom on average in the coupling's effect on the formation energy.", "The hull is built from a list of measured and predicted phases of these elements, in the same method. Most of those were relaxed by a learned potential and then loosely by DFT, which in a few left the potential's cell as it was.", "A label such as I1 counts that element's sites, in the structure's order.", "r²SCAN can make the volume of a compound of divalent Eu 5% too small.", "With spin–orbit coupling a gap in r²SCAN+rVV10 is usually too narrow, so it needn't be nearer the real one than the gap without.", "r²SCAN+rVV10 can choose the wrong magnetic order, or give one to a crystal that really has none."], "caution": "Some of these results are doubtful; see the notes after them.", "values": {"formation_energy_eV_per_atom": -1.85, "energy_above_hull_meV_per_atom": 6, "cohesive_energy_eV_per_atom": 3.62, "band_gap_eV": 1.44, "gap_is_direct": false, "least_direct_gap_eV": 1.45, "density_g_per_cm3": 5.67, "volume_Å3_per_atom": 39.64, "magnetic_order": "ferromagnetic", "kind_of_order_is_decided_in_this_method": true, "net_moment_μB_per_formula_unit": 7.0, "formation_energy_with_spin_orbit_eV_per_atom": -1.826, "band_gap_with_spin_orbit_eV": 1.17, "dimensions_of_bonding": 3, "is_polar": false, "nearest_neighbours_Å": {"Eu–I": 3.24}, "neighbours": {"Eu": "7 I at 3.24 to 3.38 Å", "I1": "4 Eu at 3.31 to 3.38 Å", "I2": "3 Eu (1 at 3.24, 1 at 3.25 and 1 at 3.37 Å)"}, "lowest_mixture_of_other_formulas": [{"formula": "Eu2I5", "space_group": "P2_1/m", "share_of_atoms": 0.778, "formation_energy_eV_per_atom": -1.647, "structure_is_by_analogy": true}, {"formula": "EuI", "space_group": "P-6m2", "share_of_atoms": 0.222, "formation_energy_eV_per_atom": -1.441, "structure_is_by_analogy": true}], "energy_above_that_mixture_meV_per_atom": -249}, "measured": ["Measured: density 5.503 g/cm³ (orthorhombic).", "Measured on EuI2 (P21/c): formation enthalpy -574.6 kJ/mol, or -1.985 eV/atom (298 K, Knudsen effusion).", "Measured on EuI2 (P21/c): formation enthalpy -574.6 kJ/mol (298 K, Knudsen effusion).", "Measured on EuI2 (Pnma): volume 41.82 Å³/atom (293 K, diffraction)."], "structure": {"cell": {"a": 7.791, "b": 14.913, "c": 8.189}, "sites": [["Eu", "8c", 0.2213, 0.1078, 0.0536], ["I", "8c", 0.0078, 0.0379, 0.7287], ["I", "8c", 0.169, 0.701, 0.3963]], "relaxed_in": "r²SCAN+rVV10", "before_relaxation": {"source": "a calculated one from the Materials Project", "space_group": "Pbca", "cell": {"a": 7.897, "b": 15.236, "c": 8.228}, "sites": [["Eu", "8c", 0.2236, 0.1093, 0.0517], ["I", "8c", 0.0061, 0.0342, 0.7313], ["I", "8c", 0.1622, 0.7026, 0.3938]]}}, "notes_on_the_results": {"notes": ["Through its 7 I, Eu shares edges with 6 Eu, and corners with 6 Eu.", "The formation energy is relative to distorted bcc Eu (antiferromagnetic in r²SCAN+rVV10) and solid I₂.", "The crystal lies 6 meV per atom above another structure of this formula, a measured one (COD 2017368) in space group Pnma. That structure has a formation energy of −1.856 eV per atom and 40.9 Å³ per atom, and is listed with 12 atoms in its primitive cell. On its own mesh of k-points, that structure's gap is 1.2 eV in r²SCAN+rVV10 (a full calculation may find another magnetic order, and a gap that differs by about 1 eV).", "The band gap is indirect, from Γ to a point near k = (0, 0, 0.28). At their nearest, the two edges' k-points lie 0.22 Å⁻¹ apart. Both edges of the gap belong to the majority spin. The least direct gap within one spin lies at a point near k = (0, 0, 0.25). r²SCAN puts europium's filled 4f states too high, so the real gap may be much wider than r²SCAN's. Here k is in the reciprocal axes of the conventional cell.", "Its band edges weren't searched for again with spin–orbit coupling, so its gap with that may be too wide."], "on_the_method": {"known_error": "On compounds with a large volume per atom in our tests, it missed measured formation enthalpies by 0.06 eV per atom and volumes by 1.7% on average. Its competing phases and elements may have used any of our builds. Put on one zero, their energies agreed within 0.13 meV per atom in nine of ten, but about one magnetic run in fifty ended in another state."}}, "run_times": {"relaxation_and_ground_state": ["Our DFT code, r²SCAN+rVV10 single point, 29 runs (spin-polarised): from 11 s to 44 s (both of those: 24 atoms, 8 k-points, light settings) on 16 vCPUs, summing to 8.8 min.", "Our DFT code, r²SCAN+rVV10 single point, 5 runs (24 atoms, 8 k-points, spin-polarised, light settings): 32 to 66 s each on 4 vCPUs, summing to 3.4 min.", "Our DFT code, r²SCAN+rVV10 relaxation, 4 runs (24 atoms, spin-polarised): from 32 s (12 k-points, 6 steps) to 4.7 min (48 k-points, 2 steps) on 16 vCPUs, summing to 6.7 min.", "Our DFT code, r²SCAN+rVV10 single point with band energies, 4 runs (24 atoms, spin-polarised): from 38 s (8 k-points, bands at 16 k-points) to 83 s (48 k-points, bands at 51 k-points) on 16 vCPUs (AMD EPYC), summing to 4.2 min.", "Our DFT code, r²SCAN+rVV10+SOC single point with band energies (24 atoms, 8 k-points, bands at 16 k-points): 2.1 min on 16 vCPUs (AMD EPYC).", "Together these used 6.1 vCPU-hours."]}}